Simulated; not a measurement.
{"series": "on Si(100)-(2×1), with one H on each dimer atom: M(OiPr)₃ binds at Si–H and loses OiPr as iPrOH", "what_changes": "the central atom M", "about": "These values are gathered from the members' own records, and the series may have further members that aren't given here. A pair of members is compared in the methods that have both. The methods disagree on it if two put it in opposite orders, each by more than any stated margin, and it's otherwise too close to tell if one is within that margin. Signs are counted likewise. A percentage is null where the mean size is within the margin. Agreement between methods doesn't show that they're right.", "quantities": [{"quantity": "the barrier from the lowest earlier minimum on the surface to the saddle, in eV", "methods_and_checks": ["Plane-wave PAW DFT on slabs in VASP 6.6.1, with no zero-point terms. A learned potential proposed the structures, r²SCAN+rVV10 converged them, and any other method is a single point on those. This sort of step hasn't been checked against measurements. Where 17 of our saddles' energies from the gas were set against experiments, mostly for small molecules on silicon and metals, r²SCAN+rVV10 was off by 0.38 eV on average (70% of their mean size), and too low in 16. On the same structures the error was 0.30 eV (55%) in rev-vdW-DF2, 0.28 eV (51%) in RPBE. These checks, and any counts of repeated searches, are from calculations in our DFT code, another code. On our DFT code's structures for 81 cases, VASP's barriers and energies differed from that code's by a mean 0.016 eV in r²SCAN+rVV10 (1.4% of their mean size), by 0.009 eV or less in HSE06-D3(BJ) and RPBE (under 1%), and by 0.031 eV in rev-vdW-DF2 (3%). In the 38 quickest of 64 cases that were repeated whole, r²SCAN+rVV10's values differed by a median 0.013 eV (1%). But three of those searches ended with another path or site, and had values up to fourfold, or 1.5 eV, apart. RPBE has no dispersion term, so can put a state that dispersion binds, as it does a large adsorbed molecule, far too high. The methods' agreement is therefore also counted without it. A value “on a cluster” is a hybrid's on the slab, corrected to the named method on a cluster that is cut from it, and so isn't independent of that hybrid's."], "members": [{"member": "Al (monomer)", "note": "Its own record lists a doubt.", "r²SCAN+rVV10": 0.85, "HSE06-D3(BJ)": 0.87, "rev-vdW-DF2": 0.81, "RPBE": 0.93, "ωB97M-V on a cluster": 1.11}, {"member": "B", "r²SCAN+rVV10": 2.07, "HSE06-D3(BJ)": 2.01, "rev-vdW-DF2": 1.98, "RPBE": 2.25, "ωB97M-V on a cluster": 2.19}], "agreement": {"margin": 0.03, "all methods but RPBE and ωB97M-V on a cluster": {"on_each_member's_sign": {"agree": 2, "disagree": 0}, "on_each_pair's_order": {"agree": 1, "disagree": 0}}, "all methods": {"on_each_member's_sign": {"agree": 2, "disagree": 0}, "on_each_pair's_order": {"agree": 1, "disagree": 0}}, "HSE06-D3(BJ) against r²SCAN+rVV10": {"on_each_member's_sign": {"agree": 2, "disagree": 0}, "on_each_pair's_order": {"agree": 1, "disagree": 0}, "mean_difference": -0.02, "mean_absolute_difference_as_percent_of_the_mean_size": 2.7, "mean_absolute_difference_in_changes_between_members_as_percent_of_their_mean_size": 6.6}, "rev-vdW-DF2 against r²SCAN+rVV10": {"on_each_member's_sign": {"agree": 2, "disagree": 0}, "on_each_pair's_order": {"agree": 1, "disagree": 0}, "mean_difference": -0.065, "mean_absolute_difference_as_percent_of_the_mean_size": 4.5, "mean_absolute_difference_in_changes_between_members_as_percent_of_their_mean_size": 4.1}, "RPBE against r²SCAN+rVV10": {"on_each_member's_sign": {"agree": 2, "disagree": 0}, "on_each_pair's_order": {"agree": 1, "disagree": 0}, "mean_difference": 0.13, "mean_absolute_difference_as_percent_of_the_mean_size": 8.9, "mean_absolute_difference_in_changes_between_members_as_percent_of_their_mean_size": 8.2}, "ωB97M-V on a cluster against r²SCAN+rVV10": {"on_each_member's_sign": {"agree": 2, "disagree": 0}, "on_each_pair's_order": {"agree": 1, "disagree": 0}, "mean_difference": 0.19, "mean_absolute_difference_as_percent_of_the_mean_size": 13.0, "mean_absolute_difference_in_changes_between_members_as_percent_of_their_mean_size": 11.5}}}, {"quantity": "the largest rise on the whole way from the reactants to the products, any desorption included, in eV", "methods_and_checks": ["Plane-wave PAW DFT on slabs in VASP 6.6.1, with no zero-point terms. A learned potential proposed the structures, r²SCAN+rVV10 converged them, and any other method is a single point on those. This sort of step hasn't been checked against measurements. Where 17 of our saddles' energies from the gas were set against experiments, mostly for small molecules on silicon and metals, r²SCAN+rVV10 was off by 0.38 eV on average (70% of their mean size), and too low in 16. On the same structures the error was 0.30 eV (55%) in rev-vdW-DF2, 0.28 eV (51%) in RPBE. These checks, and any counts of repeated searches, are from calculations in our DFT code, another code. On our DFT code's structures for 81 cases, VASP's barriers and energies differed from that code's by a mean 0.016 eV in r²SCAN+rVV10 (1.4% of their mean size), by 0.009 eV or less in HSE06-D3(BJ) and RPBE (under 1%), and by 0.031 eV in rev-vdW-DF2 (3%). In the 38 quickest of 64 cases that were repeated whole, r²SCAN+rVV10's values differed by a median 0.013 eV (1%). But three of those searches ended with another path or site, and had values up to fourfold, or 1.5 eV, apart. RPBE has no dispersion term, so can put a state that dispersion binds, as it does a large adsorbed molecule, far too high. The methods' agreement is therefore also counted without it. A value “on a cluster” is a hybrid's on the slab, corrected to the named method on a cluster that is cut from it, and so isn't independent of that hybrid's."], "members": [{"member": "Al (monomer)", "note": "Its own record lists a doubt.", "r²SCAN+rVV10": 1.37, "HSE06-D3(BJ)": 1.21, "rev-vdW-DF2": 1.21, "RPBE": 1.45, "ωB97M-V on a cluster": 1.37}, {"member": "B", "r²SCAN+rVV10": 2.07, "HSE06-D3(BJ)": 2.01, "rev-vdW-DF2": 1.98, "RPBE": 2.68, "ωB97M-V on a cluster": 2.19}], "agreement": {"margin": 0.03, "all methods but RPBE and ωB97M-V on a cluster": {"on_each_member's_sign": {"agree": 2, "disagree": 0}, "on_each_pair's_order": {"agree": 1, "disagree": 0}}, "all methods": {"on_each_member's_sign": {"agree": 2, "disagree": 0}, "on_each_pair's_order": {"agree": 1, "disagree": 0}}, "HSE06-D3(BJ) against r²SCAN+rVV10": {"on_each_member's_sign": {"agree": 2, "disagree": 0}, "on_each_pair's_order": {"agree": 1, "disagree": 0}, "mean_difference": -0.11, "mean_absolute_difference_as_percent_of_the_mean_size": 6.4, "mean_absolute_difference_in_changes_between_members_as_percent_of_their_mean_size": 14.3}, "rev-vdW-DF2 against r²SCAN+rVV10": {"on_each_member's_sign": {"agree": 2, "disagree": 0}, "on_each_pair's_order": {"agree": 1, "disagree": 0}, "mean_difference": -0.125, "mean_absolute_difference_as_percent_of_the_mean_size": 7.3, "mean_absolute_difference_in_changes_between_members_as_percent_of_their_mean_size": 10.0}, "RPBE against r²SCAN+rVV10": {"on_each_member's_sign": {"agree": 2, "disagree": 0}, "on_each_pair's_order": {"agree": 1, "disagree": 0}, "mean_difference": 0.345, "mean_absolute_difference_as_percent_of_the_mean_size": 20.1, "mean_absolute_difference_in_changes_between_members_as_percent_of_their_mean_size": 75.7}, "ωB97M-V on a cluster against r²SCAN+rVV10": {"on_each_member's_sign": {"agree": 2, "disagree": 0}, "on_each_pair's_order": {"agree": 1, "disagree": 0}, "mean_difference": 0.06, "mean_absolute_difference_as_percent_of_the_mean_size": 3.5, "mean_absolute_difference_in_changes_between_members_as_percent_of_their_mean_size": 17.1}}}, {"quantity": "the saddle's energy from the gas, in eV", "methods_and_checks": ["Plane-wave PAW DFT on slabs in VASP 6.6.1, with no zero-point terms. A learned potential proposed the structures, r²SCAN+rVV10 converged them, and any other method is a single point on those. This sort of step hasn't been checked against measurements. Where 17 of our saddles' energies from the gas were set against experiments, mostly for small molecules on silicon and metals, r²SCAN+rVV10 was off by 0.38 eV on average (70% of their mean size), and too low in 16. On the same structures the error was 0.30 eV (55%) in rev-vdW-DF2, 0.28 eV (51%) in RPBE. These checks, and any counts of repeated searches, are from calculations in our DFT code, another code. On our DFT code's structures for 81 cases, VASP's barriers and energies differed from that code's by a mean 0.016 eV in r²SCAN+rVV10 (1.4% of their mean size), by 0.009 eV or less in HSE06-D3(BJ) and RPBE (under 1%), and by 0.031 eV in rev-vdW-DF2 (3%). In the 38 quickest of 64 cases that were repeated whole, r²SCAN+rVV10's values differed by a median 0.013 eV (1%). But three of those searches ended with another path or site, and had values up to fourfold, or 1.5 eV, apart. RPBE has no dispersion term, so can put a state that dispersion binds, as it does a large adsorbed molecule, far too high. The methods' agreement is therefore also counted without it. A value “on a cluster” is a hybrid's on the slab, corrected to the named method on a cluster that is cut from it, and so isn't independent of that hybrid's."], "members": [{"member": "Al (monomer)", "note": "Its own record lists a doubt.", "r²SCAN+rVV10": 0.06, "HSE06-D3(BJ)": -0.03, "rev-vdW-DF2": 0.04, "RPBE": 1.45, "ωB97M-V on a cluster": 0.25}, {"member": "B", "r²SCAN+rVV10": 1.49, "HSE06-D3(BJ)": 1.31, "rev-vdW-DF2": 1.37, "RPBE": 2.68, "ωB97M-V on a cluster": 1.52}], "agreement": {"margin": 0.03, "all methods but RPBE and ωB97M-V on a cluster": {"on_each_member's_sign": {"agree": 1, "disagree": 0, "too_close_to_tell": 1}, "on_each_pair's_order": {"agree": 1, "disagree": 0}}, "all methods": {"on_each_member's_sign": {"agree": 1, "disagree": 0, "too_close_to_tell": 1}, "on_each_pair's_order": {"agree": 1, "disagree": 0}}, "HSE06-D3(BJ) against r²SCAN+rVV10": {"on_each_member's_sign": {"agree": 1, "disagree": 0, "too_close_to_tell": 1}, "on_each_pair's_order": {"agree": 1, "disagree": 0}, "mean_difference": -0.135, "mean_absolute_difference_as_percent_of_the_mean_size": 17.4, "mean_absolute_difference_in_changes_between_members_as_percent_of_their_mean_size": 6.3}, "rev-vdW-DF2 against r²SCAN+rVV10": {"on_each_member's_sign": {"agree": 2, "disagree": 0}, "on_each_pair's_order": {"agree": 1, "disagree": 0}, "mean_difference": -0.07, "mean_absolute_difference_as_percent_of_the_mean_size": 9.0, "mean_absolute_difference_in_changes_between_members_as_percent_of_their_mean_size": 7.0}, "RPBE against r²SCAN+rVV10": {"on_each_member's_sign": {"agree": 2, "disagree": 0}, "on_each_pair's_order": {"agree": 1, "disagree": 0}, "mean_difference": 1.29, "mean_absolute_difference_as_percent_of_the_mean_size": 166.5, "mean_absolute_difference_in_changes_between_members_as_percent_of_their_mean_size": 14.0}, "ωB97M-V on a cluster against r²SCAN+rVV10": {"on_each_member's_sign": {"agree": 2, "disagree": 0}, "on_each_pair's_order": {"agree": 1, "disagree": 0}, "mean_difference": 0.11, "mean_absolute_difference_as_percent_of_the_mean_size": 14.2, "mean_absolute_difference_in_changes_between_members_as_percent_of_their_mean_size": 11.2}}}, {"quantity": "the adsorption energy, in eV", "methods_and_checks": ["Plane-wave PAW DFT on slabs in VASP 6.6.1, with no zero-point terms. A learned potential proposed the structures, r²SCAN+rVV10 converged them, and any other method is a single point on those. This sort of step hasn't been checked against measurements. Where 17 of our saddles' energies from the gas were set against experiments, mostly for small molecules on silicon and metals, r²SCAN+rVV10 was off by 0.38 eV on average (70% of their mean size), and too low in 16. On the same structures the error was 0.30 eV (55%) in rev-vdW-DF2, 0.28 eV (51%) in RPBE. These checks, and any counts of repeated searches, are from calculations in our DFT code, another code. On our DFT code's structures for 81 cases, VASP's barriers and energies differed from that code's by a mean 0.016 eV in r²SCAN+rVV10 (1.4% of their mean size), by 0.009 eV or less in HSE06-D3(BJ) and RPBE (under 1%), and by 0.031 eV in rev-vdW-DF2 (3%). In the 38 quickest of 64 cases that were repeated whole, r²SCAN+rVV10's values differed by a median 0.013 eV (1%). But three of those searches ended with another path or site, and had values up to fourfold, or 1.5 eV, apart. RPBE has no dispersion term, so can put a state that dispersion binds, as it does a large adsorbed molecule, far too high. The methods' agreement is therefore also counted without it. A value “on a cluster” is a hybrid's on the slab, corrected to the named method on a cluster that is cut from it, and so isn't independent of that hybrid's."], "members": [{"member": "Al (monomer)", "note": "Its own record lists a doubt.", "r²SCAN+rVV10": -0.78, "HSE06-D3(BJ)": -0.9, "rev-vdW-DF2": -0.77, "RPBE": 0.52, "ωB97M-V on a cluster": -0.86}, {"member": "B", "r²SCAN+rVV10": -0.58, "HSE06-D3(BJ)": -0.69, "rev-vdW-DF2": -0.61, "RPBE": 0.43, "ωB97M-V on a cluster": -0.68}], "agreement": {"margin": 0.03, "all methods but RPBE and ωB97M-V on a cluster": {"on_each_member's_sign": {"agree": 2, "disagree": 0}, "on_each_pair's_order": {"agree": 1, "disagree": 0}}, "all methods": {"on_each_member's_sign": {"agree": 0, "disagree": 2}, "on_each_pair's_order": {"agree": 0, "disagree": 1}}, "HSE06-D3(BJ) against r²SCAN+rVV10": {"on_each_member's_sign": {"agree": 2, "disagree": 0}, "on_each_pair's_order": {"agree": 1, "disagree": 0}, "mean_difference": -0.115, "mean_absolute_difference_as_percent_of_the_mean_size": 16.9, "mean_absolute_difference_in_changes_between_members_as_percent_of_their_mean_size": 5.0}, "rev-vdW-DF2 against r²SCAN+rVV10": {"on_each_member's_sign": {"agree": 2, "disagree": 0}, "on_each_pair's_order": {"agree": 1, "disagree": 0}, "mean_difference": -0.01, "mean_absolute_difference_as_percent_of_the_mean_size": 2.9, "mean_absolute_difference_in_changes_between_members_as_percent_of_their_mean_size": 20.0}, "RPBE against r²SCAN+rVV10": {"on_each_member's_sign": {"agree": 0, "disagree": 2}, "on_each_pair's_order": {"agree": 0, "disagree": 1}, "mean_difference": 1.16, "mean_absolute_difference_as_percent_of_the_mean_size": 169.9, "mean_absolute_difference_in_changes_between_members_as_percent_of_their_mean_size": 145.0}, "ωB97M-V on a cluster against r²SCAN+rVV10": {"on_each_member's_sign": {"agree": 2, "disagree": 0}, "on_each_pair's_order": {"agree": 1, "disagree": 0}, "mean_difference": -0.09, "mean_absolute_difference_as_percent_of_the_mean_size": 13.2, "mean_absolute_difference_in_changes_between_members_as_percent_of_their_mean_size": 10.0}}}, {"quantity": "the reaction energy, in eV", "methods_and_checks": ["Plane-wave PAW DFT on slabs in VASP 6.6.1, with no zero-point terms. A learned potential proposed the structures, r²SCAN+rVV10 converged them, and any other method is a single point on those. This sort of step hasn't been checked against measurements. Where 17 of our saddles' energies from the gas were set against experiments, mostly for small molecules on silicon and metals, r²SCAN+rVV10 was off by 0.38 eV on average (70% of their mean size), and too low in 16. On the same structures the error was 0.30 eV (55%) in rev-vdW-DF2, 0.28 eV (51%) in RPBE. These checks, and any counts of repeated searches, are from calculations in our DFT code, another code. On our DFT code's structures for 81 cases, VASP's barriers and energies differed from that code's by a mean 0.016 eV in r²SCAN+rVV10 (1.4% of their mean size), by 0.009 eV or less in HSE06-D3(BJ) and RPBE (under 1%), and by 0.031 eV in rev-vdW-DF2 (3%). In the 38 quickest of 64 cases that were repeated whole, r²SCAN+rVV10's values differed by a median 0.013 eV (1%). But three of those searches ended with another path or site, and had values up to fourfold, or 1.5 eV, apart. RPBE has no dispersion term, so can put a state that dispersion binds, as it does a large adsorbed molecule, far too high. The methods' agreement is therefore also counted without it. A value “on a cluster” is a hybrid's on the slab, corrected to the named method on a cluster that is cut from it, and so isn't independent of that hybrid's."], "members": [{"member": "Al (monomer)", "note": "Its own record lists a doubt.", "r²SCAN+rVV10": 0.59, "HSE06-D3(BJ)": 0.27, "rev-vdW-DF2": 0.44, "RPBE": 0.88, "ωB97M-V on a cluster": 0.51}, {"member": "B", "r²SCAN+rVV10": 1.0, "HSE06-D3(BJ)": 0.81, "rev-vdW-DF2": 0.88, "RPBE": 1.39}], "agreement": {"margin": 0.03, "all methods but RPBE and ωB97M-V on a cluster": {"on_each_member's_sign": {"agree": 2, "disagree": 0}, "on_each_pair's_order": {"agree": 1, "disagree": 0}}, "all methods": {"on_each_member's_sign": {"agree": 2, "disagree": 0}, "on_each_pair's_order": {"agree": 1, "disagree": 0}}, "HSE06-D3(BJ) against r²SCAN+rVV10": {"on_each_member's_sign": {"agree": 2, "disagree": 0}, "on_each_pair's_order": {"agree": 1, "disagree": 0}, "mean_difference": -0.255, "mean_absolute_difference_as_percent_of_the_mean_size": 32.1, "mean_absolute_difference_in_changes_between_members_as_percent_of_their_mean_size": 31.7}, "rev-vdW-DF2 against r²SCAN+rVV10": {"on_each_member's_sign": {"agree": 2, "disagree": 0}, "on_each_pair's_order": {"agree": 1, "disagree": 0}, "mean_difference": -0.135, "mean_absolute_difference_as_percent_of_the_mean_size": 17.0, "mean_absolute_difference_in_changes_between_members_as_percent_of_their_mean_size": 7.3}, "RPBE against r²SCAN+rVV10": {"on_each_member's_sign": {"agree": 2, "disagree": 0}, "on_each_pair's_order": {"agree": 1, "disagree": 0}, "mean_difference": 0.34, "mean_absolute_difference_as_percent_of_the_mean_size": 42.8, "mean_absolute_difference_in_changes_between_members_as_percent_of_their_mean_size": 24.4}}}]}